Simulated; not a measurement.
{"material": "amorphous P₀.₇Ga₀.₃O₂.₂ on GaN", "family": "amorphous insulators on GaN and silicon carbide", "design": {"channel": "GaN", "host": "P", "guest": "Ga", "share": 0.3, "nitrogen": 0}, "what": "one cell of amorphous P₀.₇Ga₀.₃O₂.₂", "formula": "Ga11O79P25", "method": "Quenched from the melt with the learned potential PET-MAD, which also gave the vibrations, and relaxed with its cell in r²SCAN (our DFT code). The gap with vibrations is from one snapshot, so its difference from the gap at rest is noisy. A gap is at Γ. It passes over one filled level for every 20 anions, and up to as many empty ones that are spread over fewer than ten atoms. The optical permittivity is from r²SCAN in VASP.", "check_against_measurements": {"summary": "Barriers for holes were compared with 18 photoemission values from three groups, mostly of simple oxides on GaN. A change of insulator within one group's values was 0.63 eV off, against 1.03 eV for predicting no change, but among the metal oxides alone it was hardly better than predicting no change. Barriers for electrons failed the same check (1.6 eV off, no better than no change), and oxynitrides, the interface's own dipole and the other properties are unchecked.", "properties": {"barrier for holes": {"bar": "missed, with an error in a change of 0.63 eV, where 0.5 was allowed and predicting no change gives 1.03", "least_change_taken_as_resolved": "0.65 eV"}}, "failed": {"barrier for electrons": "an error in a change of 1.63 eV, against a bar of 0.50 and 1.60 for predicting no change"}}, "known_limit": "Against 12 measured cases on GaN and SiC, ten of this method's conduction edges were within about 0.8 eV, as often high as low. MgO's was about 3 eV too low, and that of an oxide of Al and Ti 1.5 eV too high. So a change in the barrier for electrons between insulators was no better than predicting none.", "caveats": ["By our own rule, a cell is partly crystallised if its cations' strongest Bragg peak is over half a perfect crystal's. Glassy ones have 0.15 to 0.4 of it, and some lie between.", "The hybrid's gaps of these glasses can miss those of real films by about 2 eV either way. Silica's is 9.9 eV against a measured 8.9 (Afanas'ev and Stesmans, 2000), and MgO's barriers on GaN are 2.3 eV for holes and 0.1 for electrons, against a measured 1.2 and 2.8 (Supardan and colleagues, 2019)."], "quench_ps": 13.8, "partly_crystallised": false, "density_g_cm3": 2.51, "optical_permittivity_zz": 2.171, "gap_ev": {"r2scan": 4.298, "hse06": 5.5, "dielectric_dependent_pbe0": 8.518, "dielectric_dependent_pbe0_with_vibrations": 8.158}, "cations": {"Ga": {"anions_around": 4.455, "median_bond_angstrom": 1.865}, "P": {"anions_around": 3.96, "median_bond_angstrom": 1.534}}, "largest_force_left_ev_angstrom": 0.056, "structure_from_learned_potential": {"lattice_angstrom": [[12.566, 0.0, 0.0], [0.0, 12.566, 0.0], [0.0, 0.0, 12.566]], "sites_fractional": [["O", 0.4661, 0.7475, 0.1866], ["Ga", 0.3634, 0.7435, 0.8369], ["Ga", 0.1105, 0.4964, 0.9245], ["Ga", 0.5892, 0.1686, 0.6466], ["P", 0.8063, 0.031, 0.9488], ["O", 0.1408, 0.5266, 0.2646], ["O", 0.0664, 0.1897, 0.0499], ["O", 0.6466, 0.1241, 0.5183], ["P", 0.6564, 0.3885, 0.7238], ["O", 0.8688, 0.5949, 0.7324], ["O", 0.459, 0.231, 0.6289], ["O", 0.9753, 0.7171, 0.105], ["P", 0.8489, 0.7529, 0.3317], ["O", 0.6782, 0.432, 0.8353], ["O", 0.3592, 0.4086, 0.5985], ["O", 0.4343, 0.3269, 0.0074], ["O", 0.2782, 0.6379, 0.4343], ["O", 0.4002, 0.6717, 0.9533], ["O", 0.2615, 0.0511, 0.3783], ["Ga", 0.2945, 0.9192, 0.3576], ["O", 0.7025, 0.9336, 0.4886], ["P", 0.8157, 0.1382, 0.1464], ["Ga", 0.1629, 0.1508, 0.3779], ["P", 0.2279, 0.7462, 0.429], ["O", 0.953, 0.8017, 0.3838], ["O", 0.4526, 0.7586, 0.7231], ["O", 0.2307, 0.7005, 0.7969], ["O", 0.8871, 0.6459, 0.2768], ["O", 0.241, 0.5837, 0.6322], ["Ga", 0.7307, 0.5664, 0.7798], ["O", 0.0429, 0.0079, 0.139], ["P", 0.0874, 0.1824, 0.6068], ["P", 0.7244, 0.0108, 0.7422], ["O", 0.8453, 0.127, 0.0152], ["O", 0.8013, 0.024, 0.1848], ["O", 0.6008, 0.7649, 0.592], ["O", 0.0941, 0.2394, 0.7069], ["P", 0.0805, 0.9461, 0.642], ["O", 0.7717, 0.7224, 0.4191], ["P", 0.9153, 0.6308, 0.1521], ["O", 0.8059, 0.8278, 0.2517], ["P", 0.511, 0.8372, 0.2575], ["O", 0.5355, 0.3651, 0.5076], ["P", 0.7315, 0.6736, 0.0212], ["P", 0.4624, 0.3522, 0.6092], ["O", 0.7562, 0.8967, 0.7623], ["O", 0.6083, 0.6392, 0.7438], ["O", 0.8333, 0.0736, 0.4501], ["O", 0.4729, 0.3231, 0.3239], ["P", 0.1906, 0.6033, 0.7376], ["P", 0.0441, 0.1207, 0.1629], ["O", 0.9751, 0.9626, 0.7036], ["O", 0.4225, 0.9157, 0.2853], ["O", 0.4146, 0.0543, 0.9809], ["O", 0.3473, 0.8901, 0.8779], ["O", 0.1492, 0.221, 0.5097], ["P", 0.1217, 0.2974, 0.0459], ["O", 0.8983, 0.9575, 0.9221], ["O", 0.9305, 0.1733, 0.1877], ["O", 0.5285, 0.4014, 0.7036], ["O", 0.8031, 0.6028, 0.1017], ["O", 0.0419, 0.9114, 0.5209], ["O", 0.5525, 0.7853, 0.3607], ["O", 0.9703, 0.5173, 0.1514], ["O", 0.2767, 0.274, 0.3517], ["O", 0.1264, 0.1747, 0.2327], ["O", 0.1979, 0.5058, 0.8113], ["O", 0.3838, 0.2143, 0.181], ["P", 0.0061, 0.7931, 0.4999], ["P", 0.4232, 0.9422, 0.9544], ["P", 0.9311, 0.1643, 0.4459], ["O", 0.0917, 0.3524, 0.9445], ["O", 0.476, 0.608, 0.5928], ["O", 0.0942, 0.3668, 0.1451], ["O", 0.7149, 0.4623, 0.6502], ["O", 0.2443, 0.2731, 0.0455], ["O", 0.608, 0.041, 0.7259], ["Ga", 0.4918, 0.7204, 0.0467], ["P", 0.3621, 0.2983, 0.2766], ["P", 0.9655, 0.6342, 0.7916], ["O", 0.9585, 0.7499, 0.8272], ["O", 0.8892, 0.2642, 0.4063], ["O", 0.0166, 0.1, 0.3903], ["O", 0.5999, 0.898, 0.2004], ["O", 0.7349, 0.2185, 0.1625], ["O", 0.15, 0.5367, 0.0591], ["O", 0.9349, 0.7504, 0.5809], ["O", 0.4129, 0.49, 0.4107], ["O", 0.1103, 0.7273, 0.4806], ["O", 0.7105, 0.9811, 0.9992], ["O", 0.6109, 0.4703, 0.3514], ["O", 0.6745, 0.2679, 0.7102], ["P", 0.5337, 0.6899, 0.6623], ["Ga", 0.7316, 0.9024, 0.1374], ["Ga", 0.3511, 0.5541, 0.5335], ["P", 0.5139, 0.4271, 0.3951], ["O", 0.1555, 0.8696, 0.6853], ["O", 0.7607, 0.6405, 0.9098], ["O", 0.2129, 0.7949, 0.3175], ["O", 0.9644, 0.1673, 0.5694], ["O", 0.1266, 0.0587, 0.6179], ["O", 0.3357, 0.3871, 0.1859], ["O", 0.5068, 0.8699, 0.9993], ["P", 0.3588, 0.3028, 0.0899], ["Ga", 0.6522, 0.7952, 0.4628], ["O", 0.7838, 0.0479, 0.6375], ["O", 0.7574, 0.7891, 0.0426], ["Ga", 0.9062, 0.8781, 0.798], ["O", 0.9884, 0.5656, 0.8899], ["P", 0.0977, 0.4969, 0.1622], ["P", 0.7372, 0.0436, 0.5175], ["O", 0.066, 0.6224, 0.7149], ["O", 0.2901, 0.8337, 0.4873], ["O", 0.6175, 0.6462, 0.0506], ["O", 0.7699, 0.0824, 0.8352]]}, "structure_after_r2scan": {"lattice_angstrom": [[12.09, 0.142, 0.02], [0.142, 12.451, -0.507], [0.02, -0.507, 12.348]], "sites_fractional": [["O", 0.443, 0.777, 0.1785], ["Ga", 0.3396, 0.7448, 0.8383], ["Ga", 0.1104, 0.4731, 0.8989], ["Ga", 0.5625, 0.1551, 0.6558], ["P", 0.8056, 0.0151, 0.9473], ["O", 0.1672, 0.5358, 0.2448], ["O", 0.0892, 0.1765, 0.0411], ["O", 0.6344, 0.1251, 0.5227], ["P", 0.623, 0.3782, 0.7459], ["O", 0.85, 0.5836, 0.7229], ["O", 0.4307, 0.22, 0.6227], ["O", 0.9843, 0.7116, 0.0992], ["P", 0.8561, 0.761, 0.3434], ["O", 0.6368, 0.4403, 0.8554], ["O", 0.3375, 0.4, 0.5786], ["O", 0.4707, 0.3052, 0.0004], ["O", 0.2824, 0.6365, 0.4243], ["O", 0.3858, 0.6678, 0.9454], ["O", 0.2478, 0.0566, 0.4253], ["Ga", 0.298, 0.9285, 0.3867], ["O", 0.6925, 0.9305, 0.4876], ["P", 0.8239, 0.1423, 0.1451], ["Ga", 0.1628, 0.1618, 0.3825], ["P", 0.2379, 0.7499, 0.4373], ["O", 0.9566, 0.8177, 0.4076], ["O", 0.4303, 0.7563, 0.7207], ["O", 0.2022, 0.7038, 0.7905], ["O", 0.9105, 0.6566, 0.2821], ["O", 0.2383, 0.5878, 0.6177], ["Ga", 0.7124, 0.5561, 0.7839], ["O", 0.0567, 0.0033, 0.1316], ["P", 0.0636, 0.2299, 0.6051], ["P", 0.7176, 0.0014, 0.7365], ["O", 0.8557, 0.1131, 0.0142], ["O", 0.8112, 0.0337, 0.1935], ["O", 0.5849, 0.764, 0.5905], ["O", 0.0589, 0.3087, 0.6987], ["P", 0.0953, 0.9935, 0.6603], ["O", 0.7782, 0.7224, 0.4273], ["P", 0.9253, 0.6308, 0.1523], ["O", 0.81, 0.8362, 0.2679], ["P", 0.5096, 0.8481, 0.2609], ["O", 0.5313, 0.3451, 0.513], ["P", 0.7294, 0.6697, 0.0317], ["P", 0.4403, 0.3402, 0.6042], ["O", 0.7571, 0.8864, 0.7375], ["O", 0.6027, 0.6504, 0.7464], ["O", 0.8283, 0.0664, 0.449], ["O", 0.5065, 0.3039, 0.3144], ["P", 0.1806, 0.5977, 0.7241], ["P", 0.0597, 0.1188, 0.1562], ["O", 0.9883, 0.9851, 0.7257], ["O", 0.4316, 0.933, 0.3183], ["O", 0.4403, 0.0585, 0.9621], ["O", 0.3298, 0.893, 0.8908], ["O", 0.1325, 0.2548, 0.507], ["P", 0.1432, 0.2844, 0.0305], ["O", 0.8938, 0.935, 0.9081], ["O", 0.9449, 0.1812, 0.1813], ["O", 0.494, 0.3946, 0.7105], ["O", 0.8038, 0.603, 0.114], ["O", 0.0589, 0.9391, 0.5363], ["O", 0.5586, 0.7739, 0.344], ["O", 0.9816, 0.5144, 0.1462], ["O", 0.3043, 0.261, 0.3497], ["O", 0.1449, 0.1723, 0.2321], ["O", 0.2047, 0.5018, 0.7919], ["O", 0.4083, 0.1938, 0.1666], ["P", 0.0175, 0.8217, 0.5204], ["P", 0.4285, 0.9427, 0.947], ["P", 0.911, 0.1703, 0.4365], ["O", 0.109, 0.329, 0.9262], ["O", 0.4761, 0.5946, 0.5899], ["O", 0.1152, 0.363, 0.1317], ["O", 0.6945, 0.4353, 0.669], ["O", 0.2708, 0.2593, 0.0272], ["O", 0.5944, 0.0257, 0.7204], ["Ga", 0.4802, 0.7225, 0.0412], ["P", 0.3888, 0.2817, 0.2696], ["P", 0.953, 0.618, 0.783], ["O", 0.9521, 0.7366, 0.8232], ["O", 0.849, 0.2556, 0.3894], ["O", 0.0107, 0.1116, 0.3844], ["O", 0.5993, 0.909, 0.2065], ["O", 0.739, 0.2259, 0.1579], ["O", 0.1577, 0.5249, 0.0351], ["O", 0.9447, 0.7938, 0.6109], ["O", 0.4267, 0.4726, 0.3995], ["O", 0.1186, 0.7427, 0.5027], ["O", 0.7092, 0.9759, 0.008], ["O", 0.6411, 0.4515, 0.3821], ["O", 0.6385, 0.255, 0.7409], ["P", 0.5228, 0.6885, 0.6615], ["Ga", 0.7378, 0.9095, 0.1464], ["Ga", 0.35, 0.5437, 0.5183], ["P", 0.5344, 0.4074, 0.402], ["O", 0.195, 0.9397, 0.696], ["O", 0.7581, 0.6256, 0.9183], ["O", 0.2114, 0.8052, 0.3338], ["O", 0.9417, 0.1988, 0.5623], ["O", 0.1106, 0.1135, 0.638], ["O", 0.3612, 0.3701, 0.1829], ["O", 0.5114, 0.8632, 0.9853], ["P", 0.3887, 0.2837, 0.0796], ["Ga", 0.6437, 0.7893, 0.4633], ["O", 0.7791, 0.0511, 0.6393], ["O", 0.7604, 0.7857, 0.0532], ["Ga", 0.9161, 0.8634, 0.7659], ["O", 0.9816, 0.5464, 0.875], ["P", 0.1151, 0.496, 0.1451], ["P", 0.7288, 0.0426, 0.518], ["O", 0.052, 0.5989, 0.6967], ["O", 0.3113, 0.8307, 0.5012], ["O", 0.6106, 0.6492, 0.0639], ["O", 0.7568, 0.0693, 0.841]]}, "run_times": ["r²SCAN and HSE06 on the channel's crystal in our DFT code (4 atoms): 11 s on 16 vCPUs (Intel Xeon).", "melt, quench and vibrations of the glass with PET-MAD, 6 runs (115 atoms): 1,329 to 2,860 s each on 4 vCPUs (AMD EPYC, Intel Xeon).", "r²SCAN relaxation of the glass in our DFT code, 6 runs (115 atoms): 290 to 589 s each on 16 vCPUs (Intel Xeon).", "levels of the glass in our DFT code, once with HSE06 and twice with dielectric-dependent PBE0, 6 runs (115 atoms): 398 to 894 s each on 16 vCPUs (Intel Xeon).", "melt and quench of the insulator on the channel with PET-MAD, 10 runs (292 atoms): 1,514 to 2,509 s each on 16 vCPUs (AMD EPYC).", "r²SCAN relaxation of the stack in our DFT code, 10 runs (382 atoms): 618 to 1,331 s each on 16 vCPUs (Intel Xeon)."]}